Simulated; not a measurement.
{"formula": "BaBr2F8", "space_group": "I-4", "property": "elastic stiffness", "method": {"name": "r²SCAN, from the stresses under strains of about 1% with the atoms relaxed, at 0 K", "program": "dft", "known_error": "In our tests of r²SCAN on semiconductors and insulators without moments, the bulk modulus was typically 6% from the measured one (167 crystals), and the shear modulus 4%, mostly too high (57)."}, "notes": ["The constants are the independent ones, in Voigt's notation, with x along a and y in the plane of a and b.", "The first three moduli are a polycrystal's, as Hill's means of Reuss's and Voigt's bounds, and they give the sound speeds and the Debye temperature. The hydrostatic bulk modulus is a single crystal's, in the limit of zero pressure. The minimum conductivity is Cahill's estimate of what vibrations alone would carry in the same solid fully disordered, at high temperature, and isn't the crystal's.", "An elastically stable crystal can still have unstable vibrations.", "The remaining notes are on the crystal's structure and ground state.", "The gap of a halide in r²SCAN is typically 25 to 35% too narrow, by our tests."], "caution": "Some of these results are doubtful; see the notes after them.", "structure": {"cell": {"a": 9.672, "c": 8.022}, "sites": [["Ba", "2a", 0, 0, 0], ["Ba", "2c", 0, 0.5, 0.25], ["Br", "8g", 0.1576, 0.2233, 0.6348], ["F", "8g", 0.0161, 0.8207, 0.7309], ["F", "8g", 0.0592, 0.775, 0.2519], ["F", "8g", 0.0848, 0.382, 0.5318], ["F", "8g", 0.1601, 0.2456, 0.0435]], "relaxed_in": "r²SCAN", "starting_structure": "a calculated one from the Materials Project"}, "values": {"bulk_modulus_GPa": 20.4, "shear_modulus_GPa": 6.2, "young_modulus_GPa": 17.0, "poisson_ratio": 0.36, "elastically_stable": true, "elastic_constants_GPa": {"C11": 33.4, "C12": 15.5, "C13": 16.8, "C33": 22.4, "C44": 8.2, "C66": 8.2, "C16": -6.5}, "density_g_per_cm3": 3.98, "hydrostatic_bulk_modulus_GPa": 20.0, "bulk_modulus_bounds_GPa": [20.0, 20.8], "shear_modulus_bounds_GPa": [4.9, 7.6], "universal_anisotropy_index": 2.8, "bulk_over_shear_modulus": 3.28, "young_moduli_along_x_y_z_GPa": [11.5, 11.5, 10.9], "linear_compressibilities_along_x_y_z_per_TPa": [10.5, 10.5, 28.8], "longitudinal_sound_speed_km_per_s": 2.69, "transverse_sound_speed_km_per_s": 1.25, "mean_sound_speed_km_per_s": 1.41, "debye_temperature_K": 163, "minimum_lattice_thermal_conductivity_W_per_m_K": 0.44}, "ground_state": {"method": "r²SCAN", "program": "dft", "energy_above_hull_meV_per_atom": 0, "magnetic_order": "none"}, "notes_on_the_results": {"notes": ["The crystal is so anisotropic that its polycrystal's shear modulus, and what follows from that, is only a rough guide."]}, "run_times": {"this_property": ["r²SCAN relaxation in a fixed cell for the elastic constants, 5 runs (22 atoms, 45 k-points): from 14 s (4 steps) to 31 s (6 steps) on 16 vCPUs (AMD EPYC), summing to 2.0 min."]}}